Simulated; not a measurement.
{"formula": "Cs2SbI5", "space_group": "I4mm", "property": "orbital make-up of the electronic states", "method": {"name": "r²SCAN+rVV10, with Löwdin's projections of the states", "program": "our DFT code", "known_error": "In our tests on 61 crystals, our DFT code and VASP agreed within 0.05 eV on a centre and 1 point on a share nine times in ten, but another choice of orbitals often changes a share by 10 to 60% of itself, and typically moves a centre by 0.1 eV, or by 0.3 for an early metal's d and 0.7 for a metal's p."}, "notes": ["Our DFT code projects the states on free atoms' orbitals, made orthogonal by Löwdin's method, and our own script averages over energy, so counts and shares are approximate.", "A shell's centre is the mean energy of the middle 80% of its filled states, over all its element's atoms, and its marks are the means around their 10% and 90% points. Its count includes its share of the bonds, so a formally empty shell has one too.", "Energies are from the valence-band top, and states are counted down to −17 eV. A shell may have gaps between its marks, so its centre is a mean and needn't be a level. Weight in a distant band can pull a mark far out, and the centre too.", "The shares of the highest filled and the lowest empty state are means over any states that are degenerate with them. Those within 0.3 eV can differ, since a flatter band nearby can outweigh that state.", "The rest of the states lies in shells that aren't named, such as most elements' outer s, or in no orbital, as between the atoms. Most metals' empty p shells aren't projected on, so their neighbours' counts and shares take in part of that weight.", "The empty d shell of Cs isn't projected on, so the other atoms' shares take in part of that weight.", "These states are calculated without spin–orbit coupling, which would split Cs 5p, I 5p and Sb 5p.", "The remaining notes are on the crystal's structure and ground state.", "The gap of a halide in r²SCAN+rVV10 is typically 25 to 35% too narrow, by our tests.", "With spin–orbit coupling a gap in r²SCAN+rVV10 is usually too narrow, so it needn't be nearer the real one than the gap without."], "values": {"filled_shells": {"Cs 5p": {"electrons_per_atom": 6.0, "centre_eV": -7.61, "lower_mark_eV": -7.7, "upper_mark_eV": -7.6}, "Sb 5s": {"electrons_per_atom": 1.9, "centre_eV": -8.24, "lower_mark_eV": -12.6, "upper_mark_eV": -1.4}, "Sb 5p": {"electrons_per_atom": 2.5, "centre_eV": null, "lower_mark_eV": null, "upper_mark_eV": -2.0}, "I 5p": {"electrons_per_atom": 5.4, "centre_eV": -1.39, "lower_mark_eV": -3.2, "upper_mark_eV": -0.4}}, "shares_within_0.3_eV_of_the_valence_band_top_percent": {"I 5p": 84, "Sb 5s": 10, "Sb 5p": 4, "the rest": 1}, "shares_within_0.3_eV_of_the_conduction_band_bottom_percent": {"Sb 5p": 55, "I 5p": 31, "Sb 5s": 2, "the rest": 13}, "shares_of_the_highest_filled_state_percent": {"I 5p": 82, "Sb 5s": 13, "Sb 5p": 4, "the rest": 1}, "shares_of_the_lowest_empty_state_percent": {"Sb 5p": 58, "I 5p": 28, "Sb 5s": 1, "the rest": 13}}, "structure": {"cell": {"a": 8.641, "c": 10.438}, "sites": [["Cs", "4b", 0, 0.5, 0], ["Sb", "2a", 0, 0, 0.2492], ["I", "2a", 0, 0, 0.9869], ["I", "8c", 0.2474, 0.2474, 0.2494]], "relaxed_in": "r²SCAN+rVV10", "starting_structure": "a calculated one from the Alexandria database"}, "ground_state": {"method": "r²SCAN+rVV10", "program": "our DFT code", "energy_above_hull_meV_per_atom": 43, "magnetic_order": "none"}, "notes_on_the_results": {"notes": ["Part of Sb 5p lies far down, among the s bands, which pull its lower mark down to −9.5 eV, and can pull its centre too, which comes out at −3.60 eV, so neither is given as a value.", "The highest energy at which Cs 5p holds most of the states is −7.53 eV, and the next band begins 3.85 eV above that."]}, "run_times": {"this_property": ["Our DFT code, r²SCAN+rVV10 single point with density of states (8 atoms, 4×4×4 k-mesh, 9×9×9 k-mesh for the density of states): 36 s on 16 vCPUs (Intel Xeon)."]}}